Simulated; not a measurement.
{"formula": "Rb5NpS6", "space_group": "C2/m", "property": "band gap", "method": {"name": "HSE06, without phonons or spin–orbit coupling, but for the values that name the coupling", "program": "dft", "known_error": "In our three tests on gaps that end in an empty f level, HSE06 without spin–orbit coupling lay 0 to 1.1 eV above the measured optical gap."}, "notes": ["The change that spin–orbit coupling makes to the gap is from HSE06 made self-consistent with it.", "Coordinates of k are in the reciprocal axes of the conventional cell."], "structure": {"cell": {"a": 7.913, "b": 13.426, "c": 7.643, "beta": 110.26}, "sites": [["Rb", "2a", 0, 0, 0], ["Rb", "4g", 0, 0.3208, 0], ["Rb", "4h", 0, 0.1637, 0.5], ["Np", "2d", 0, 0.5, 0.5], ["S", "4i", 0.3131, 0, 0.7049], ["S", "8j", 0.1992, 0.3671, 0.7025]], "relaxed_in": "r²SCAN+rVV10", "starting_structure": "a calculated one from the Alexandria database"}, "values": {"band_gap_eV": 1.83, "gap_type": "direct", "valence_top_at": "zone-boundary point k = (0.5, 0.5, −0.5)", "conduction_bottom_at": "zone-boundary point k = (0.5, 0.5, −0.5)", "least_direct_gap_eV": 1.83, "band_gap_with_spin_orbit_eV": 1.45, "gap_type_with_spin_orbit": "indirect", "least_direct_gap_with_spin_orbit_eV": 1.52}, "ground_state": {"method": "r²SCAN+rVV10", "program": "dft", "energy_above_hull_meV_per_atom": 118, "band_gap_eV": 0.57, "band_gap_with_spin_orbit_eV": 0.41, "magnetic_order": "none"}, "notes_on_the_results": {"notes": ["The conduction bands are as low at the zone-boundary point k = (0, 0, 0.5), to within 0.01 eV.", "The coupling changes the ground state's gap by at most a third, and on average narrows its direct gaps by under a third of the least one, so the bands are taken not to be inverted by it."]}, "run_times": {"this_property": ["HSE06 single point with band energies, 3 runs (12 atoms): from 1.7 min (3×3×3 k-mesh, bands at 6 k-points) to 4.2 min (36 k-points, bands at 4 k-points) on 16 vCPUs (Intel Xeon), summing to 7.6 min.", "HSE06+SOC single point with band energies (12 atoms, 3×3×3 k-mesh, bands at 2 k-points): 4.2 min on 32 vCPUs (Intel Xeon).", "Together these used 4.3 vCPU-hours."]}}